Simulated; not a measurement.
{"material": "amorphous SiO₂/largely crystalline HfO₂ with an oxide layer of 75% La and 25% Sm", "family": "dipole layers between amorphous silica and largely crystalline hafnia", "design": {"dopant": "La", "codopant": "Sm", "share": 25}, "added_cations_1e14_per_cm2": {"La": 5.44, "Sm": 1.81}, "method": "Learned potentials made this structure. NEP89 quenched the two films, and PET-MAD relaxed them, and then, with every mass set to 25 u, melted the middle of the stack at 5000 K, held it at 3200 K for 4.5 ps, cooled it to 1400 K in 9 ps and then to 100 K, and relaxed it. r²SCAN in our DFT code at 500 eV (PAW, Γ point, dipole correction) then relaxed it for up to 12 steps, towards 0.12 eV/Å. Atoms tagged 0 stayed where the potentials put them, and those tagged 2 moved as one body. The undoped stacks' and crystalline oxides' values were calculated beforehand in our DFT code, with the same PAW files. A threshold shift is the vacuum step of a blank, which is the same stack with a layer of HfO₂, less this stack's. The learned potential is poor for open 4f shells, so it melted Y in place of Sm, and only the DFT relaxation tells the two apart. There Sm is trivalent, with its 4f electrons held in the core, so their levels are left out of the gap.", "check_against_measurements": "This method missed its check: for six elements, differences between mean shifts were 0.32 V off, where 0.25 was allowed and predicting no change gives 0.44. That supports a large change's direction, and not its size. The other quantities are unchecked. No measured shift was compared for Sm.", "limits": "There is no silicon channel, gate metal or fixed charge, and the layer was put at the interface by hand. The potentials have no explicit long-range electrostatics. PET-MAD's energies favour large dipoles more than r²SCAN's do, so it probably exaggerates differences between layers. The slab's free faces can set its gap. The melt's height is fixed by an assumed volume for each oxide, which the added thickness mostly repeats.", "note": "This is one small glass. Its step scatters from glass to glass by 0.6 to 1.2 V, depending on the layer, so only the mean of many is a prediction. A state's shares are as our DFT code divides it among the atoms, and another division would give other shares.", "caution": "Some of these results are doubtful; see the notes after them.", "zero_of_the_shifts": "The blank only adds HfO₂ to HfO₂, which should shift nothing, yet its vacuum step lies 0.26 ± 0.05 V from that of the stack with no layer, for an unknown cause. So the zero of these shifts is unsure by about that much, and those from the blank were mostly more negative than the measured ones.", "threshold_shift_of_all_cells_V": {"mean": -0.629, "standard_error": 0.072, "cells": 127, "mean_from_the_stack_with_no_layer": -0.373}, "r2SCAN": {"vacuum_step_hafnia_less_silica_eV": -1.317, "slab_gap_eV": 3.943, "highest_filled_state_shares": {"Si": 0.0, "O": 0.9, "Hf": 0.01, "La": 0.07, "Sm": 0.03}, "lowest_empty_state_shares": {"Si": 0.0, "O": 0.39, "Hf": 0.61, "La": 0.0, "Sm": 0.0}, "threshold_shift_V": -0.535, "largest_force_left_eV_per_angstrom": 0.118, "dopants": {"La": {"effective_coordination_number": 5.37, "oxygen_bond_angstrom": 2.411, "share_of_its_oxygens_on_Si": 0.38, "share_of_its_oxygens_on_Hf": 0.54}, "Sm": {"effective_coordination_number": 4.78, "oxygen_bond_angstrom": 2.279, "share_of_its_oxygens_on_Si": 0.6, "share_of_its_oxygens_on_Hf": 0.3}}, "Si_O_Si_bridges": 43, "oxygens_on_one_Si": 10, "O_O_bonds": 0}, "structure_from_the_learned_potentials": {"cell_angstrom": [10.5, 10.5, 29.0], "elements": "Si Si Si O O O O O Si O O O O O O O O O Si O Si O O O Si O O O O O Si O Si O O Si Si O Si Si Si O O O Si O O O Si O O Si O Si Si O O O O O O O O Si O O O Si Si O Si Si Hf O O Hf Hf O Hf O O O O O O Hf O Hf O Hf Hf O O Hf Hf O O O O Hf O O Hf O O O O Hf Hf Hf O Hf O O O O O Hf O O O O O Hf O Hf Hf O Hf O O O Hf O Hf O O O O O Hf O O O O La O Sm O O O O La O La Sm O O La O O La La O", "tags": "10100011001001011011010010101011010110001111011001101101000110010101100012212221222112122222121212221112112111221111212111212122111122222121112111111111111111111111", "positions_angstrom": [[3.168, 0.187, 13.278], [5.356, 6.507, 5.65], [5.511, 1.585, 9.002], [4.18, 5.397, 5.489], [1.628, 4.806, 5.418], [1.114, 8.47, 7.584], [4.971, 2.505, 10.244], [6.438, 1.228, 11.994], [8.049, 5.33, 5.862], [6.78, 2.412, 8.315], [8.224, 7.671, 13.788], [6.089, 2.103, 5.798], [2.906, 4.525, 7.714], [1.17, 3.646, 18.348], [0.042, 10.028, 5.786], [7.318, 3.355, 11.021], [6.723, 5.91, 11.023], [6.75, 5.894, 5.057], [3.163, 5.543, 8.916], [4.215, 10.252, 12.069], [1.043, 8.726, 5.992], [5.36, 7.726, 9.7], [2.514, 9.02, 5.433], [9.442, 9.755, 8.118], [0.45, 1.038, 9.384], [4.476, 9.098, 7.336], [2.057, 9.595, 13.709], [7.927, 3.803, 6.371], [2.392, 1.537, 12.743], [8.487, 1.21, 6.567], [7.95, 4.865, 10.842], [5.232, 3.426, 12.855], [0.017, 8.71, 8.742], [8.974, 4.95, 12.089], [3.513, 2.834, 5.777], [9.544, 3.91, 13.223], [7.691, 9.129, 13.323], [0.571, 7.324, 5.332], [4.574, 1.642, 6.15], [4.758, 7.742, 8.17], [5.863, 2.771, 11.592], [6.656, 9.168, 12.005], [5.764, 0.137, 9.799], [1.518, 1.967, 10.276], [0.358, 5.767, 5.771], [9.512, 1.413, 9.962], [0.74, 9.885, 9.719], [5.62, 6.753, 7.233], [9.351, 6.058, 8.297], [2.075, 5.642, 10.112], [8.756, 5.047, 9.441], [4.083, 9.208, 5.756], [4.645, 5.193, 9.532], [2.509, 5.67, 11.72], [9.804, 0.37, 6.99], [9.789, 7.363, 9.2], [4.896, 7.964, 5.031], [0.142, 5.61, 7.392], [4.504, 1.344, 7.754], [9.049, 9.945, 12.846], [2.476, 4.028, 11.997], [0.369, 1.413, 7.694], [4.37, 0.25, 5.332], [5.221, 6.314, 10.572], [9.456, 5.36, 5.036], [0.151, 2.916, 12.39], [3.315, 7.041, 8.337], [1.687, 2.629, 11.782], [5.693, 10.341, 11.427], [8.207, 6.273, 7.183], [3.06, 4.377, 6.09], [7.349, 2.369, 6.779], [6.5, 7.337, 18.369], [9.949, 5.262, 23.913], [6.453, 8.069, 23.968], [8.424, 10.216, 19.818], [1.203, 9.22, 23.537], [9.951, 0.012, 23.914], [8.2, 3.969, 23.542], [6.44, 1.608, 16.56], [1.201, 7.75, 22.146], [1.2, 5.225, 21.955], [2.95, 5.262, 23.908], [9.959, 4.836, 14.454], [8.5, 0.892, 18.196], [2.951, 1.386, 22.438], [10.187, 2.589, 16.509], [8.203, 9.219, 23.541], [6.448, 2.819, 23.969], [6.45, 1.383, 22.444], [1.2, 3.97, 23.536], [8.199, 2.498, 22.155], [2.83, 3.004, 16.419], [2.952, 6.636, 22.438], [8.221, 4.898, 19.831], [4.709, 10.475, 21.956], [6.459, 0.907, 20.078], [2.952, 8.072, 23.964], [4.706, 5.226, 21.957], [4.701, 3.97, 23.539], [2.917, 6.384, 20.321], [2.973, 9.078, 19.878], [1.219, 10.195, 19.824], [8.202, 7.749, 22.152], [8.188, 6.086, 18.148], [6.521, 7.667, 16.423], [8.2, 5.222, 21.958], [2.924, 7.607, 18.444], [9.959, 7.542, 18.354], [2.983, 2.498, 18.398], [4.704, 7.75, 22.15], [9.949, 1.384, 22.441], [8.221, 3.425, 18.315], [9.988, 6.374, 20.139], [9.965, 3.838, 20.108], [6.495, 6.374, 20.278], [8.2, 10.473, 21.959], [6.572, 2.32, 18.473], [6.45, 5.26, 23.915], [9.984, 1.104, 20.292], [6.482, 3.806, 20.092], [3.364, 8.593, 16.754], [1.199, 10.475, 21.954], [10.013, 2.393, 18.589], [9.954, 8.071, 23.964], [4.54, 10.397, 19.829], [4.705, 9.22, 23.539], [1.199, 2.499, 22.147], [1.248, 5.032, 19.877], [5.47, 9.009, 18.76], [3.946, 0.544, 14.675], [10.058, 9.073, 20.079], [6.452, 6.633, 22.442], [4.702, 2.5, 22.149], [9.95, 6.634, 22.44], [6.452, 0.01, 23.917], [2.952, 0.012, 23.907], [4.862, 3.43, 18.239], [2.949, 2.822, 23.962], [10.333, 9.923, 15.477], [4.75, 4.937, 19.832], [2.923, 1.157, 20.316], [9.951, 2.821, 23.966], [8.146, 8.631, 18.592], [4.627, 6.322, 18.326], [8.671, 1.071, 15.593], [8.556, 2.688, 13.654], [8.73, 1.367, 11.845], [7.041, 9.987, 14.536], [9.993, 7.007, 16.364], [1.382, 6.24, 18.188], [4.217, 0.828, 18.07], [0.194, 8.124, 13.885], [3.016, 3.866, 19.968], [1.844, 10.38, 16.221], [7.973, 6.232, 15.575], [4.069, 6.311, 11.733], [1.256, 1.062, 18.301], [5.378, 9.777, 16.228], [1.106, 8.834, 18.15], [1.568, 6.469, 12.728], [5.096, 3.173, 15.221], [0.997, 4.479, 16.184], [6.585, 4.639, 15.561]]}, "structure_after_r2SCAN": {"cell_angstrom": [10.5, 10.5, 29.0], "elements": "Si Si Si O O O O O Si O O O O O O O O O Si O Si O O O Si O O O O O Si O Si O O Si Si O Si Si Si O O O Si O O O Si O O Si O Si Si O O O O O O O O Si O O O Si Si O Si Si Hf O O Hf Hf O Hf O O O O O O Hf O Hf O Hf Hf O O Hf Hf O O O O Hf O O Hf O O O O Hf Hf Hf O Hf O O O O O Hf O O O O O Hf O Hf Hf O Hf O O O Hf O Hf O O O O O Hf O O O O La O Sm O O O O La O La Sm O O La O O La La O", "tags": "10100011001001011011010010101011010110001111011001101101000110010101100012212221222112122222121212221112112111221111212111212122111122222121112111111111111111111111", "positions_angstrom": [[3.507, -0.009, 12.999], [5.356, 6.507, 5.65], [5.538, 1.571, 8.958], [4.18, 5.397, 5.489], [1.628, 4.806, 5.418], [1.114, 8.47, 7.584], [4.942, 2.432, 10.202], [6.388, 1.19, 11.935], [8.049, 5.33, 5.862], [6.78, 2.412, 8.315], [8.519, 7.474, 13.427], [6.089, 2.103, 5.798], [2.906, 4.525, 7.714], [1.755, 3.681, 17.92], [0.042, 10.028, 5.786], [7.352, 3.259, 10.867], [6.877, 5.85, 10.933], [6.75, 5.894, 5.057], [3.219, 5.532, 8.914], [4.473, 9.883, 11.809], [1.043, 8.726, 5.992], [5.418, 7.702, 9.683], [2.514, 9.02, 5.433], [9.442, 9.755, 8.118], [0.527, 1.048, 9.334], [4.476, 9.098, 7.336], [2.433, 9.417, 13.509], [7.927, 3.803, 6.371], [2.718, 1.315, 12.452], [8.487, 1.21, 6.567], [8.047, 4.731, 10.753], [5.404, 3.533, 12.714], [0.017, 8.71, 8.742], [9.147, 4.73, 11.934], [3.513, 2.834, 5.777], [9.791, 3.707, 13.036], [8.15, 8.968, 13.005], [0.571, 7.324, 5.332], [4.574, 1.642, 6.15], [4.758, 7.742, 8.17], [5.91, 2.738, 11.482], [7.154, 9.269, 11.658], [5.97, 0.127, 9.64], [1.7, 1.908, 10.111], [0.358, 5.767, 5.771], [9.626, 1.547, 9.898], [0.75, 9.887, 9.701], [5.62, 6.753, 7.233], [9.351, 6.058, 8.297], [2.212, 5.617, 10.183], [8.828, 4.96, 9.357], [4.083, 9.208, 5.756], [4.736, 5.178, 9.449], [2.774, 5.479, 11.746], [9.804, 0.37, 6.99], [9.783, 7.363, 9.204], [4.896, 7.964, 5.031], [0.142, 5.61, 7.392], [4.504, 1.344, 7.754], [9.571, 9.669, 12.556], [2.784, 3.831, 11.855], [0.369, 1.413, 7.694], [4.37, 0.25, 5.332], [5.367, 6.252, 10.509], [9.456, 5.36, 5.036], [0.465, 2.754, 12.327], [3.315, 7.041, 8.337], [1.946, 2.47, 11.63], [5.92, 10.25, 11.232], [8.207, 6.273, 7.183], [3.06, 4.377, 6.09], [7.349, 2.369, 6.779], [7.095, 7.372, 18.004], [10.564, 5.292, 23.49], [7.067, 8.098, 23.545], [9.018, 10.238, 19.422], [1.817, 9.25, 23.114], [10.566, 0.041, 23.491], [8.815, 3.999, 23.119], [6.978, 1.462, 16.276], [1.816, 7.78, 21.724], [1.814, 5.255, 21.532], [3.564, 5.292, 23.486], [10.206, 4.641, 14.259], [9.085, 0.956, 17.84], [3.566, 1.416, 22.016], [10.818, 2.474, 16.11], [8.818, 9.248, 23.119], [7.063, 2.849, 23.546], [7.065, 1.412, 22.021], [1.815, 4.0, 23.114], [8.813, 2.528, 21.732], [3.376, 2.975, 16.018], [3.566, 6.666, 22.016], [8.847, 4.936, 19.422], [5.324, 10.505, 21.533], [7.048, 0.959, 19.662], [3.567, 8.102, 23.541], [5.321, 5.256, 21.534], [5.316, 3.999, 23.116], [3.508, 6.406, 19.912], [3.586, 9.104, 19.486], [1.814, 10.195, 19.442], [8.816, 7.779, 21.73], [8.787, 6.134, 17.752], [7.01, 7.631, 16.069], [8.815, 5.252, 21.536], [3.506, 7.6, 18.068], [10.545, 7.565, 17.933], [3.531, 2.497, 18.018], [5.318, 7.78, 21.728], [10.563, 1.413, 22.018], [8.868, 3.492, 17.884], [10.588, 6.41, 19.715], [10.581, 3.864, 19.717], [7.113, 6.394, 19.879], [8.815, 10.503, 21.536], [7.232, 2.371, 18.08], [7.065, 5.29, 23.493], [10.581, 1.123, 19.891], [7.111, 3.84, 19.668], [3.911, 8.532, 16.363], [1.814, 10.505, 21.532], [10.631, 2.418, 18.191], [10.569, 8.101, 23.542], [5.12, 10.441, 19.39], [5.319, 9.25, 23.116], [1.813, 2.528, 21.724], [1.845, 5.058, 19.453], [6.101, 9.054, 18.38], [4.37, 0.421, 14.316], [10.636, 9.098, 19.684], [7.067, 6.663, 22.02], [5.316, 2.53, 21.726], [10.565, 6.664, 22.017], [7.066, 0.04, 23.494], [3.567, 0.042, 23.484], [5.43, 3.346, 17.898], [3.564, 2.852, 23.54], [10.788, 9.814, 15.301], [5.348, 4.925, 19.422], [3.528, 1.209, 19.909], [10.566, 2.851, 23.543], [8.753, 8.679, 18.156], [5.23, 6.334, 17.963], [9.208, 0.952, 15.355], [8.76, 2.521, 13.461], [8.75, 1.082, 11.721], [7.551, 9.94, 14.149], [10.599, 6.962, 15.952], [1.975, 6.255, 17.766], [4.63, 0.742, 17.609], [0.58, 8.005, 13.742], [3.594, 3.897, 19.566], [2.363, 10.364, 15.907], [8.432, 6.021, 15.274], [4.286, 6.196, 11.728], [1.829, 1.078, 17.947], [5.883, 9.706, 15.86], [1.704, 8.838, 17.799], [1.916, 6.116, 12.929], [5.554, 3.008, 14.98], [1.552, 4.459, 15.693], [7.027, 4.429, 15.55]]}, "notes_on_the_results": {"known_limit": "Where our DFT code holds a lanthanide's 4f shell in the core, it uses pslibrary's PAW files with an added f projector. That projector was set by agreement with VASP, so a repeat in VASP isn't wholly independent. "}, "run_times": ["melt and quench of 2 cells with the learned potential PET-MAD, 64 runs (164 atoms): 2,258 to 6,462 s each on 4 vCPUs (AMD EPYC, Intel Xeon).", "r²SCAN relaxation in our DFT code, 128 runs (164 atoms): 135 to 974 s each on 16 vCPUs (AMD EPYC, Intel Xeon).", "HSE06 single point in our DFT code, 4 runs (164 atoms): 419 to 680 s each on 16 vCPUs (AMD EPYC, Intel Xeon)."]}